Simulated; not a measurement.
{"step": "Hf(CpH)(NH2)CpCl* → Hf(CpH)(NH2)(Cp)* + Cl*", "abbreviations": {"CpH": "cyclopentadiene, C5H6", "Cp": "cyclopentadienyl, C5H5"}, "face": "HfN(100)", "about": "Part of a network of reactions for the thermal atomic layer deposition of HfN on itself. The slab was cut from the crystal at rev-vdW-DF2's lattice (a = 4.529 Å), and is 6.9 Å thick, with its lowest 50% of atoms held and Hf and N outermost. In rev-vdW-DF2 it had the lowest surface energy of 6 endings with the film's own formula, of 6 low-index faces that aren't polar, each in its smallest cell. In rev-vdW-DF2's tests of this slab with Cl, CO and an adatom, a finer k-mesh than the energies' moved an energy of adsorption by up to 0.02 eV (1.1%), a wider cell (where the site was the same) by 0.01 eV (0.6%), and more held layers by 0.07 eV (3.0%), where the percentages are of those energies' mean size. Its low work function can bring the program's warning of density in the vacuum, but 7.5 Å more vacuum moved the energies of NH₃, NH₂ and Br by at most 0.001 eV (0.1% of their binding). Vibrations are taken on a rigid slab, so by the reduced mass the stretch of a bond to one of its N, other than H's, can be a quarter or more too low.", "method": "Plane-wave PAW DFT in our DFT code. rev-vdW-DF2 made the structures and vibrations, from starts that learned potentials proposed, and r²SCAN+rVV10, optB88-vdW and RPBE are single points on those structures. optB88-vdW is close kin to rev-vdW-DF2, so their agreement shows little, and RPBE has no dispersion, so it binds large fragments too weakly. A star marks what is adsorbed. Each fragment is alone in its cell on a clean face, where a film that grows is crowded and rough. Energies are electronic, with no zero-point energy unless they say so. The slab is Hf60N60, with its lowest 60 atoms held, in a cell of 1.54 nm² by 25 Å, with a dipole correction. Its k-mesh is 2×2 shifted for structures and 3×3 shifted for energies, which are extrapolated from a Gaussian smearing of 0.2 eV. Each energy had a search for lower electronic states. rev-vdW-DF2's also tested for a magnet, and the other methods have spin only where it found one. Wavenumbers are with the slab held still, so by the reduced mass the stretch of a bond to one of its atoms is too low, by up to about half where that atom is much the lighter. Reactants and products are each at their lowest found, and apart, from runs that aren't among those timed here. Atoms count as bonded within 1.22 times the sum of their covalent radii plus 0.1 Å, and hollows of different stacking aren't told apart.", "search": "The learned potential PET-MAD began 18 scans and 40 guesses with the bonds half made, and refined the lowest, which it also tried at 24 other places. Another learned potential climbed from 32 copies of the lowest tops. DFT tried 1 of the lowest paths, and a lower one may exist. Moves between sites and conformers are taken to be faster than the step. One calculator jumped between all these structures, which is the likely cause of any warning on its trajectory's energy.", "known_errors": ["Against 15 barriers of small molecules on Ru, Rh, Ir and NiAl, derived from measurements (three are those of functionals that match molecular beams, one of them RPBE), the mean absolute error was 0.41 eV (46% of the mean size) in rev-vdW-DF2, 0.50 (55%) in r²SCAN+rVV10, 0.35 (39%) in optB88-vdW and 0.16 (18%) in RPBE. On average rev-vdW-DF2 put the 7 from the gas 0.56 eV (77%) too low, the 5 splittings on the surface 0.29 eV (31%) too low and the 3 recombinations 0.28 eV (22%) too high. In rev-vdW-DF2, 29 differences between them of over 0.2 eV (0.87 on average) were 58% off, and 86% had the right sign. So rev-vdW-DF2 missed our pass mark (0.2 eV and 25%, with differences under 50% off and 85% right in sign). RPBE met it. Trends between faces are barely tested. No measured case had a halogen, a precursor or a large ligand, or was on Mo or a silicide.", "In all 26 whole reactions that were checked against tabulated enthalpies (of metal halides, carbonyls and RuO₄), all four methods put the way from the gaseous precursor to the film too far uphill, by a mean 1.6 to 1.9 eV a molecule (47% to 57% of the mean size). Their spread doesn't show this error, and how it's shared among the steps is unknown.", "A random 162 steps were searched again on PET-MAD alone, about three times as hard and from another seed. In rev-vdW-DF2 its top was over 0.1 eV lower (about 14% of a typical barrier) in 24, and that much higher in 11. Only 10 of the lower ones were converged saddles that lead to the products, and those were at most 0.5 eV lower.", "As a test of the program alone, VASP made r²SCAN+rVV10 single points on the same structures for 1099 steps of smaller fragments without spin. Its barriers differed from our DFT code's by a mean 0.004 eV (0.6% of their mean size), and by at most 0.03."], "outcome": "The top is a saddle that was converged on DFT's forces, with a negative curvature along its mode. DFT relaxations from its two sides gave the structures before and after it. Those could stop at 0.05 eV/Å, so either may be a shelf and no true minimum.", "top_above_the_reactants_eV": {"rev-vdW-DF2": 0.32, "r²SCAN+rVV10": 0.33, "optB88-vdW": 0.31, "RPBE": 0.26, "range": "0.07 eV, 23% of their mean size (0.02 eV without RPBE)"}, "reaction_energy_eV": {"rev-vdW-DF2": 0.05, "r²SCAN+rVV10": 0.01, "optB88-vdW": 0.03, "RPBE": -0.26, "range": "0.31 eV, of values near zero (0.04 eV without RPBE)", "signs": "differ, but only by RPBE's"}, "rates": {"about": "By transition-state theory, at kT/h over the highest in free energy of the top and the two sides, with no tunnelling, diffusion or count of equivalent paths. Where two fragments meet, a constant is per site, and is to be multiplied by both coverages. The adsorbate's atoms vibrate harmonically on a rigid slab, with imaginary modes and those under 50 cm⁻¹ raised to that, which understates the entropy of what is loosely bound.", "°C": [200, 300, 400], "forward": {"rev-vdW-DF2_zero_point_change_to_the_top_eV": -0.04, "rev-vdW-DF2_prefactor_over_the_top_at_300_°C_per_s": "8.1e+12", "log10_rate_constant_per_s": {"rev-vdW-DF2": [9.8, 10.4, 10.8], "r²SCAN+rVV10": [9.8, 10.3, 10.8], "optB88-vdW": [10.0, 10.6, 10.9], "RPBE": [10.5, 10.9, 11.2], "range": [0.7, 0.6, 0.4], "range_without_RPBE": [0.2, 0.3, 0.1]}}, "backward": {"rev-vdW-DF2_zero_point_change_to_the_top_eV": 0.0, "rev-vdW-DF2_prefactor_over_the_top_at_300_°C_per_s": "1.2e+12", "log10_rate_constant_per_s": {"rev-vdW-DF2": [9.2, 9.7, 10.0], "r²SCAN+rVV10": [8.6, 9.2, 9.7], "optB88-vdW": [9.1, 9.7, 10.0], "RPBE": [6.5, 7.4, 8.1], "range": [2.7, 2.3, 1.9], "range_without_RPBE": [0.6, 0.5, 0.3]}}}, "in_rev-vdW-DF2": {"apart": {"Hf(CpH)(NH2)CpCl*": "Hf to 4 Hf and 1 N; C to 1 Hf (×2); H to 1 Hf; Cl to 1 Hf; N to 1 Hf", "Hf(CpH)(NH2)(Cp)*": "Hf to 4 Hf and 1 N; C to 1 Hf (×2); H to 1 Hf (×2); N to 1 Hf", "Cl*": "Cl to 1 Hf"}, "along_the_path": {"before": {"eV_against_the_top_on_the_structures_mesh": -0.3, "parting_Hf1–Cl23_Å": 2.66, "bonded": "Hf to 4 Hf and 1 N; C to 1 Hf (×2); H to 1 Hf; Cl to 1 Hf; N to 1 Hf"}, "top": {"eV_against_the_top_on_the_structures_mesh": 0.0, "parting_Hf1–Cl23_Å": 3.47, "bonded": "Hf to 4 Hf and 1 N; C to 1 Hf (×2); H to 1 Hf; Cl to 2 Hf; N to 1 Hf"}, "after": {"eV_against_the_top_on_the_structures_mesh": -0.26, "parting_Hf1–Cl23_Å": 5.08, "bonded": "Hf to 4 Hf and 1 N; C to 1 Hf (×2); H to 1 Hf; Cl to 1 Hf; N to 1 Hf"}}, "at_the_top": {"bonds_to_the_slab_Å": {"Hf1–N(s)": [2.29], "Hf1–Hf(s)": [3.26, 3.29, 3.31, 3.39], "C2–Hf(s)": [2.48], "C17–Hf(s)": [2.74], "H18–Hf(s)": [2.33], "Cl23–Hf(s)": [2.71, 2.92], "N24–Hf(s)": [2.25]}, "own_bonds_Å": {"Hf1–C2": 2.51, "C2–C4": 1.49, "C4–C6": 1.35, "C6–C8": 1.5, "Hf1–C11": 2.21, "C2–C11": 1.52, "C8–C11": 1.54, "Hf1–C13": 2.56, "Hf1–C15": 2.56, "C13–C15": 1.41, "Hf1–C17": 2.53, "C15–C17": 1.43, "Hf1–C19": 2.51, "C17–C19": 1.44, "Hf1–C21": 2.52, "C13–C21": 1.42, "C19–C21": 1.41, "Hf1–N24": 2.19}, "bader_charge_e": -1.07, "bader_charges_e": {"Hf1": 1.9, "C2": -0.47, "C4": -0.05, "C6": -0.07, "C8": 0.05, "C11": -0.34, "C13": -0.12, "C15": -0.13, "C17": -0.31, "C19": -0.17, "C21": -0.12, "Cl23": -0.75, "N24": -1.31}, "work_function_eV": {"clean": 2.87, "with_it": 2.97}, "d_band_centre_of_the_bonded_atoms_when_clean_eV": 1.44, "largest_move_of_a_slab_atom_Å": 0.17, "wavenumbers_cm-1": "39i 56 60 65 82 83 113 115 124 141 158 179 201 218 222 254 256 277 287 396 426 453 503 531 592 597 658 695 707 729 768 773 780 799 815 829 846 860 877 886 895 906 931 960 977 988 1006 1021 1041 1055 1072 1115 1116 1155 1204 1228 1250 1302 1338 1364 1409 1423 1428 1488 1572 2810 2870 2887 2957 2959 3009 3090 3117 3135 3140 3153 3281 3428", "structure_Å": "Hf1 0.00 0.00 2.37; C2 -2.14 1.30 2.49; H3 -3.11 0.83 2.20; C4 -2.27 2.75 2.81; H5 -2.79 3.48 2.17; C6 -1.77 3.08 4.01; H7 -1.74 4.10 4.42; C8 -1.31 1.86 4.76; H9 -1.89 1.74 5.69; H10 -0.25 1.96 5.08; C11 -1.56 0.71 3.77; H12 -2.16 -0.12 4.18; C13 1.19 -0.53 4.57; H14 1.03 0.13 5.41; C15 2.21 -0.41 3.60; H16 3.00 0.33 3.58; C17 2.05 -1.46 2.64; H18 2.86 -1.82 1.99; C19 0.91 -2.24 3.05; H20 0.55 -3.14 2.56; C21 0.39 -1.66 4.23; H22 -0.50 -1.99 4.76; Cl23 -2.55 -2.35 2.33; N24 0.97 1.96 2.24; H25 1.79 2.14 2.82; H26 0.26 2.67 2.50; Hf(s) 1.21 1.94 0.00; Hf(s) 2.00 -1.21 -0.09; Hf(s) -1.93 1.15 0.01; Hf(s) -1.18 -2.00 0.02; N(s) 0.03 -0.02 0.07; Hf(s) -4.20 -2.73 -0.05"}}, "notes": ["Whatever has over nine atoms other than H is in a wider cell than the rest. Each energy is taken against its own cell's clean slab."], "run_times": ["a search for a fragment's poses with the learned potential PET-MAD (146 atoms): 1,612 s on 16 vCPUs (Intel Xeon).", "a search for a step's saddles with the learned potential PET-MAD (146 atoms): 1,394 s on 16 vCPUs (AMD EPYC).", "rev-vdW-DF2 search for a saddle and its ends in our DFT code, with the learned potential PET-MAD choosing the steps (146 atoms): 1,797 s on 16 vCPUs (AMD EPYC).", "rev-vdW-DF2 relaxation of a slab in our DFT code (120 atoms): 125 s on 16 vCPUs (AMD EPYC).", "a run of our DFT code that needed more memory, 2 runs (120 to 146 atoms): 277 to 1,107 s each on 16 vCPUs (AMD EPYC, Intel Xeon).", "rev-vdW-DF2 single point on a slab in our DFT code, with a search for lower electronic states, 2 runs (120 to 146 atoms): 590 to 928 s each on 32 vCPUs (AMD EPYC).", "r²SCAN+rVV10 single point on a slab in our DFT code, with a search for lower electronic states, 2 runs (120 to 146 atoms): 487 to 899 s each on 16 vCPUs (AMD EPYC, Intel Xeon).", "optB88-vdW single point on a slab in our DFT code, with a search for lower electronic states, 2 runs (120 to 146 atoms): 219 to 568 s each on 16 vCPUs (AMD EPYC, Intel Xeon).", "RPBE single point on a slab in our DFT code, with a search for lower electronic states, 2 runs (120 to 146 atoms): 162 to 181 s each on 16 vCPUs (AMD EPYC).", "rev-vdW-DF2 single point on a slab in our DFT code, with a search for lower electronic states (120 atoms): 70 s on 16 vCPUs (AMD EPYC).", "searches for saddles and their ends with a learned potential, and not DFT (146 atoms): 28 s on one shared H100.", "rev-vdW-DF2 force constants of an adsorbate by finite differences in our DFT code, 5 runs (146 atoms): 1,224 to 2,434 s each on 16 vCPUs (AMD EPYC, Intel Xeon)."]}